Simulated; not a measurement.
{"formula": "Rb2Ni(SO4)2·6H2O", "space_group": "P2_1/c", "property": "effective masses", "method": {"name": "r²SCAN+U without spin–orbit coupling or phonons, as the bare bands' conductivity masses, averaged over each edge's carriers at 300 K", "program": "The DFT code and BoltzTraP2 26.3.1"}, "notes": ["A carrier's mass is the harmonic mean over directions.", "The distance to the next band is the least at one k-point, among the states within 0.1 eV of the edge.", "A density-of-states mass is that of one band with both spins which would hold as many carriers.", "The moments are held in their order, which a real crystal may have lost at 300 K. Another order, even of nearly the same energy, can halve or double a heavy mass.", "Values are capped at 50 mₑ. A heavier mass is only rough, and the interpolation's noise can make it far too light.", "These masses can depend strongly on the U, and with the same U two codes differed by a quarter in one of our tests. Real carriers in such a crystal may hop as small polarons, which are left out.", "Coordinates of k are in the reciprocal axes of the conventional cell.", "The remaining notes are on the crystal's structure and ground state.", "In our tests on oxides of divalent Mn or Ni, the gap in r²SCAN with a U was mostly too narrow, by up to 1.8 eV.", "r²SCAN+U can choose the wrong magnetic order, or give one to a crystal that really has none."], "caution": "Some of these results are doubtful; see the notes after them.", "structure": {"cell": {"a": 6.234, "b": 12.349, "c": 9.077, "beta": 105.95}, "sites": [["Rb", "4e", 0.3477, 0.1513, 0.633], ["Ni", "2a", 0, 0, 0], ["H", "4e", 0.009, 0.6856, 0.645], ["H", "4e", 0.0731, 0.596, 0.772], ["H", "4e", 0.0855, 0.1254, 0.244], ["H", "4e", 0.3159, 0.0922, 0.2129], ["H", "4e", 0.3202, 0.6423, 0.5262], ["H", "4e", 0.3389, 0.557, 0.4046], ["S", "4e", 0.2702, 0.6376, 0.0958], ["O", "4e", 0.0247, 0.1108, 0.8315], ["O", "4e", 0.0576, 0.6761, 0.1222], ["O", "4e", 0.16, 0.1125, 0.1636], ["O", "4e", 0.2252, 0.571, 0.9554], ["O", "4e", 0.2993, 0.5648, 0.5014], ["O", "4e", 0.3944, 0.5704, 0.2278], ["O", "4e", 0.4109, 0.732, 0.0827]], "relaxed_in": "r²SCAN+U (U = 2.4 eV on Ni)", "starting_structure": "a measured one from the Crystallography Open Database"}, "values": {"electron_mass_mₑ": "over 50", "electron_masses_by_direction_mₑ": {"along b": 33, "at 3° from c": "over 50", "at 3° from the normal to the bc plane": "over 50"}, "electron_density_of_states_mass_mₑ": 13, "effective_density_of_conduction_states_at_300_K_per_cm3": 1.2e+21, "conduction_bottom_at": "Γ", "distance_to_the_next_conduction_band_of_its_spin_eV": 0.0, "distance_to_the_conduction_bottom_of_the_other_spin_eV": 0.56, "hole_mass_mₑ": 8.3, "hole_masses_by_direction_mₑ": {"along [10−1]": 4.5, "at 23° from [101]": 7.7, "along b": "over 50"}, "hole_density_of_states_mass_mₑ": 4.9, "effective_density_of_valence_states_at_300_K_per_cm3": 2.7e+20, "valence_top_at": "zone-boundary point k = (0.5, 0, 0)", "distance_to_the_next_valence_band_of_its_spin_eV": 0.0, "distance_to_the_valence_top_of_the_other_spin_eV": 0.24}, "ground_state": {"method": "r²SCAN+U", "program": "dft", "energy_above_hull_meV_per_atom": 0, "magnetic_order": "ferromagnetic", "kind_of_order_is_decided_in_this_method": false}, "notes_on_the_results": {"notes": ["Electrons, whose edge lies at Γ: 33.4 mₑ along b, 60 at 3° from c and 350 at 3° from the normal to the bc plane, with a harmonic mean of 61. Their density-of-states mass, that of one band with both spins which would hold as many carriers as all their valleys do, is 13.2 mₑ. At the edge's own wavevector, the next band of its spin lies 0.06 eV higher. Among the states within 0.1 eV of the edge, that vertical distance falls to zero. The other spin's edge lies about 0.56 eV higher.", "Holes, whose edge lies at the zone-boundary point k = (0.5, 0, 0): 4.50 mₑ along [10−1], 7.73 at 23° from [101] and 110 along b, with a harmonic mean of 8.31. Their density-of-states mass, that of one band with both spins which would hold as many carriers as all their valleys do, is 4.89 mₑ. At the edge's own wavevector, the next band of its spin lies 0.01 eV lower. Among the states within 0.1 eV of the edge, that vertical distance falls to zero. The other spin's edge lies about 0.24 eV lower.", "The remaining notes are on the crystal's structure and ground state.", "The magnetic order is undecided, since the lowest states are too close to rank with confidence."], "on_the_method": {"known_error": "We have no test on magnets or on bands as narrow as its electrons' and holes', whose masses depend strongly on the functional and the U, and whose real carriers often hop as small polarons."}}, "run_times": {"this_property": ["r²SCAN+U single point with band energies, 4 runs (62 atoms, 60 k-points, spin-polarised): from 53 s (bands at 32 k-points) to 3.9 min (bands at 320 k-points) on 16 vCPUs (AMD EPYC), summing to 10 min.", "BoltzTraP2, band interpolation and Boltzmann transport (62 atoms, 30 bands, 157 irreducible k-points): 5 s on 4 vCPUs (Intel Xeon).", "Together these used 2.8 vCPU-hours."]}}